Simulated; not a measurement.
{"property": "XPS core-level shifts at a defect", "host": "monoclinic HfO₂", "formula": "HfO2", "space_group": "P2_1/c", "defect": "Sn on a site of Hf next to Ta on a site of Hf", "symbol": "Sn_Hf–Ta_Hf(+1)", "charge": 1, "series": ["Core-level shifts of Sn in monoclinic HfO₂", "Core-level shifts of Ta in monoclinic HfO₂", "Core-level shifts of the host's atoms around a guest on a site of Hf next to Ta on a site of Hf in monoclinic HfO₂"], "method": "Every value is calculated by DFT, and not measured, in the plane-wave PAW program VASP 6.6.1. The cell has 144 sites, on a lattice from r²SCAN in our DFT code, with one mean-value k-point, a cutoff of 410 eV and the PAW files Hf_sv_GW, O, Sn_d and Ta_pv. The start is the lowest state of this charge in an earlier search of many sites, shapes and spins, in r²SCAN and HSE06. Its relaxation is in the meta-GGA r²SCAN, as a closed shell. That state's bonds, charges and core levels are used to choose at most three atoms, within 5.5 Å of the defect. On that structure, r²SCAN, the screened hybrid HSE06 and the GGA PBEsol give each one's binding energy as the difference of two total energies (ΔSCF), without and with a whole core hole. Its electron leaves the cell, the valence electrons relax, and the atoms and the other core electrons are held. The hole has no spin, and there is no spin–orbit coupling. Such an energy holds a constant of the PAW file, so only its shift is given, from a reference in the same supercell. Our own code aligns each cell with the perfect one by its far atoms' core levels, and takes out the potential of a charged defect's images, as Kumagai and Oba's point charges (Phys. Rev. B 89, 195205) in the crystal's calculated static permittivity. Bader charges are from critic2, with the smooth valence density summed in the whole density's basins, so they can differ from all-electron ones. The warm-ups start from neutral atoms' density, which in a charged cell draws a harmless warning from VASP's mixer (BRMIX).", "definitions": "A positive shift is to a higher binding energy. It's that between two peaks of one sample, with one Fermi level, in the limit of few defects. A defect that moves the Fermi level also moves all the peaks together, which isn't counted. A charged defect's own potential is counted, with no screening by free carriers or by a nearby defect of the other sign. The initial-state part is from the Kohn–Sham core level in the ground state, and the screening part is the rest, which is negative where the electrons screen the hole better than at the reference. The final state is the one that an SCF with a closed shell reached, and there are no satellites, widths or intensities. Few atoms lie beside a dilute defect, so a shift doesn't show that its peak could be seen. A small v is a vacancy.", "lab_check": "This method missed its lab check, whose mark was a mean miss of 25%. On 36 shifts of a host's atom with one or two known bonds changed, r²SCAN's mean miss was 0.63 eV, or 56% of the measured shifts' mean size (59% in HSE06 and 52% in PBEsol). Of the 34 that were measured at 0.3 eV or more, it gave 33 the right sign and 1 almost no shift, but it gave the smaller shift of Si–H in silicon the wrong sign. All are lines of O, C, Si, Ge or As, so no metal's line was checked, and none was measured at a lone defect in a bulk crystal. They are of the same bond at a surface, at an interface or in a film, where its strain, screening and charge differ. Our shift was too large in 13 of the 14 where our defect was charged (mostly O–H), and too small in 15 of the 22 where it was neutral. On 6 shifts between two forms of a guest, mostly in heavily doped or implanted samples, r²SCAN's mean miss was 2.55 eV (89%), with every sign right. Most of that miss is from two shifts in SiO₂ between forms of opposite charge, which it made about 2.5 times too large.", "known_error": "In our tests in r²SCAN, a cell about twice as large moved 35 shifts at 16 charged defects by a mean 0.02 eV (1.5% of their mean size) and at most 0.08, and 12 shifts at 6 neutral ones by a mean 0.04 eV (6%) and at most 0.15, at a deep defect in silicon. A cutoff of 600 eV with harder PAW files for the light elements moved 20 shifts by a mean 0.01 eV (0.7%). Like atoms' core levels in the perfect cells differ by up to 0.04 eV, and mostly by under 0.01, so a shift of under 0.1 eV means little. Searching 61 defects again, with three times the random moves, found a lower state at 7 of their 183 stable charges (4%).", "notes": ["In our test on one pair of gas molecules, the frozen core of this PAW file for Ta made the Ta 4f shift 16% larger than all-electron ΔSCF's in PySCF."], "lines": [{"line": "Sn 3d", "atom": "Sn1", "which": "the defect's own Sn", "neighbours_in_r²SCAN": "7 O at 2.02 to 2.51 Å", "Bader_charge_in_r²SCAN_e": 2.56, "against": "the line of Sn_Hf(0) in the same crystal", "shift_eV": {"r²SCAN": 0.2, "HSE06": 0.2, "PBEsol": 0.19}, "agreement_between_methods": "The three methods agree on the sign. They span 0.01 eV, or 5% of their mean size.", "parts_in_r²SCAN_eV": {"initial_state": 0.19, "screening": 0.01}, "alignment_and_images_included_in_r²SCAN_eV": 0.12, "reference_sites_in_r²SCAN": [{"neighbours": "7 O at 2.04 to 2.39 Å", "Bader_charge_e": 2.56}]}, {"line": "Ta 4f", "atom": "Ta2", "which": "the defect's own Ta", "neighbours_in_r²SCAN": "7 O at 1.94 to 2.23 Å", "Bader_charge_in_r²SCAN_e": 2.94, "against": "the line of Ta_Hf(+1) in the same crystal", "shift_eV": {"r²SCAN": -0.1, "HSE06": -0.11, "PBEsol": -0.1}, "agreement_between_methods": "The three methods don't settle the sign, as at least one is within 0.1 eV of zero. They span 0.01 eV, or 10% of their mean size.", "parts_in_r²SCAN_eV": {"initial_state": -0.11, "screening": 0.01}, "alignment_and_images_included_in_r²SCAN_eV": 0.01, "reference_sites_in_r²SCAN": [{"neighbours": "7 O at 1.94 to 2.21 Å", "Bader_charge_e": 2.94}]}, {"line": "O 1s", "atom": "O8", "which": "the O whose bonds the defect changes most, or one of several such, which is on or near a site of its own, 2.1 Å from the nearest part of the defect", "neighbours_in_r²SCAN": "1 Sn at 2.07 Å, 1 Ta at 2.07 Å and 1 Hf at 2.10 Å", "Bader_charge_in_r²SCAN_e": -1.26, "against": "the line of O on the same kind of site in the perfect crystal", "shift_eV": {"r²SCAN": 0.52, "HSE06": 0.55, "PBEsol": 0.48}, "shift_from_the_mean_line_of_all_its_sites_eV": {"r²SCAN": 0.28, "HSE06": 0.29, "PBEsol": 0.24}, "agreement_between_methods": "The three methods agree on the sign. They span 0.07 eV, or 14% of their mean size.", "parts_in_r²SCAN_eV": {"initial_state": 0.68, "screening": -0.16}, "alignment_and_images_included_in_r²SCAN_eV": 0.15, "reference_sites_in_r²SCAN": [{"share": 0.5, "neighbours": "4 Hf at 2.14 to 2.25 Å", "Bader_charge_e": -1.35, "shift_from_the_mean_eV": 0.24}, {"is_this_atom's": true, "share": 0.5, "neighbours": "3 Hf at 2.04 to 2.14 Å", "Bader_charge_e": -1.29, "shift_from_the_mean_eV": -0.24}]}], "structure_in_r²SCAN": {"shape": "One Sn lies on a 7-fold site of Hf, with 7 O at 2.02 to 2.51 Å. One Ta lies on a 7-fold site of Hf, with 7 O at 1.94 to 2.23 Å. Those two atoms are 3.50 Å apart.", "largest_force_eV_per_Å": 0.03, "triplet_above_the_closed_shell_at_this_structure_and_k_point_eV": 4.25, "nearest_and_most_shifted_atoms": {"columns": "atom, x, y and z (Å from the defect's middle), Bader charge (e), and initial-state shift (eV; Hf 4f, O 1s, Sn 3d and Ta 4f) from its own site in the perfect crystal, or for one of the defect's own atoms from its reference", "rows": ["Sn1 -0.189 -1.093 1.352 +2.56 +0.19", "Ta2 0.189 1.093 -1.352 +2.94 -0.11", "O3 1.351 -0.312 -2.030 -1.25 +0.77", "O4 1.825 2.178 -1.051 -1.26 +0.58", "O5 1.535 -2.125 1.582 -1.29 +0.31", "O6 -1.371 0.124 -0.495 -1.30 +0.29", "O7 -0.418 2.534 -2.687 -1.32 +0.51", "O8 0.879 0.460 0.498 -1.26 +0.68", "O9 -0.895 -2.414 -0.106 -1.33 +0.47", "O10 0.553 -0.359 3.181 -1.30 +0.22", "O11 -1.766 0.049 2.196 -1.34 +0.30", "O12 -1.295 -2.591 2.490 -1.34 +0.27", "O13 -0.896 0.100 -2.972 -1.32 +0.41", "O14 -0.844 2.662 -0.142 -1.34 +0.25", "Hf15 2.268 -1.473 3.484 +2.65 +0.10", "Hf16 2.646 1.539 0.858 +2.66 +0.33"]}, "references": {"Sn_Hf(0)": "One Sn lies on a 7-fold site of Hf, with 7 O at 2.04 to 2.39 Å.", "Ta_Hf(+1)": "One Ta lies on a 7-fold site of Hf, with 7 O at 1.94 to 2.21 Å."}, "primitive_cell_Å": ["5.1136 0.0000 -0.0068", "0.0000 5.1816 0.0000", "-0.8647 0.0000 5.2237"], "supercell_matrix": [[-1, 2, -1], [1, 2, 1], [2, -1, -1]], "nearest_image_Å": 12.4}, "run_times": ["r²SCAN relaxation in VASP, with core levels and a triplet's single point, 3 runs (144 atoms): 895 to 1,395 s each on 16 vCPUs (AMD EPYC, Intel Xeon).", "r²SCAN relaxation of the perfect cell in VASP, with core levels and Bader charges (144 atoms): 341 s on 16 vCPUs (AMD EPYC).", "r²SCAN single point in VASP, and its Bader charges in critic2, 4 runs (144 atoms): 268 to 549 s each on 16 vCPUs (AMD EPYC, Intel Xeon).", "r²SCAN single points without a core hole and with each, in VASP, from a semilocal warm-up, 4 runs (144 atoms): 508 to 1,248 s each on 16 vCPUs (AMD EPYC).", "HSE06 single point without a core hole, in VASP, from a semilocal warm-up, 4 runs (144 atoms): 1,096 to 2,206 s each on 16 vCPUs (AMD EPYC, Intel Xeon).", "HSE06 single point with a core hole, in VASP, from a semilocal warm-up, 7 runs (144 atoms): 1,254 to 2,252 s each on 16 vCPUs (AMD EPYC, Intel Xeon).", "PBEsol single points without a core hole and with each, in VASP, from a semilocal warm-up, 4 runs (144 atoms): 199 to 859 s each on 16 vCPUs (AMD EPYC).", "PBEsol single point without a core hole, in VASP, from a semilocal warm-up (144 atoms): 222 s on 16 vCPUs (AMD EPYC)."]}